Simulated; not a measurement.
{"material": "amorphous TeO₂", "defect": "Mo in place of Te", "method": "These results are calculated by density functional theory, in the hybrid HSE06 unless a key names another functional. The film is modelled by 6 periodic cells, with no surface, which were chosen from 8 for a low energy and a wide gap. First the learned potential PET-MAD-S 1.6 quenched them from the melt at about 50 K/ps, with springs to keep hot anions from pairing. r²SCAN then aged each by keeping whichever of over 100 local disturbances lowered it, and r²SCAN+rVV10 relaxed it to zero stress. Plain r²SCAN then relaxed its atoms once more. Each site is a random Te atom of a cell. The film only relaxes about the defect, and isn't melted or annealed with it, so an impurity that was there during growth may be bonded otherwise. Our plane-wave PAW DFT code relaxed each charge at fixed volume and spin, first in r²SCAN (500 eV) from distorted starts and from the neighbouring charges' structures, and then in HSE06 (450 eV) from the best of those, at Γ. Spin–orbit coupling and zero-point motion are left out. Charged cells have Kumagai and Oba's correction, and vertical levels that of Gake et al., both in our own code, with the film's dielectric constants from perturbation theory in r²SCAN, at Γ in one to three of its cells.", "known_error": "In our tests, mostly on vacancies, H and main-group guests in oxides and nitrides, a site's thermodynamic level in HSE06 moved by 0.05 eV in VASP at the same structures (root mean square), by 0.2 in a cell four times as large, and by 0.2 with 60% more starts, which moved a mean of six sites by 0.1. Most hardly moved, and a few by 1 eV or more. Those starts moved HSE06's vertical levels by 0.4 eV, and formation energies in both HSE06 and r²SCAN by 0.2, apart from two sites in Si₃N₄. Where we compared them, HSE06's gaps of such cells lay from about 1.5 eV under measured ones (SiO₂ and AlN) to about 1 over (Nb₂O₅), so whether a level near an edge is in a real film's gap isn't settled.", "check_against_measurements": "In HSE06, eleven vertical levels in amorphous oxides were 0.9 eV from measured absorption, photoemission and detrapping energies (root mean square), which misses our bar of 0.6, though an absorption also has the attraction that these leave out. The error in a change was 1.2 eV, against 2.1 for predicting none. HSE06's thermodynamic levels in two silicate glasses failed against redox potentials in melts: under 80% of pairs were in order, and changes were worse than predicting none. A melt compensates each charge and these cells don't, and the errors follow the defect's charge, by about 1 eV for each unit.", "definitions": "A level is the Fermi level at which two relaxed charges are equal in energy, whatever barrier lies between them. A vertical level keeps the atoms of its first charge, and has no attraction between electron and hole. Each method's edges are its own highest filled and lowest empty levels of the same cell with nothing added. They can be tail states, and they and the film's own traps can lie on the miscoordinated atoms that a fast quench leaves. U is the level at which a charge gains an electron less that at which it loses one. It is given only at sites where every carrier is on or beside the defect, and the spin on the Mo changes in both steps with no bond between anions made or broken, so its mean needn't be the difference of the mean levels. A carrier counts as spread if under about half of it lies in a sphere of 15 atoms' volume. So small a cell can't hold a shallow, hydrogen-like state. A state with no unpaired electron is spin-restricted. Each method has its own state of each charge, which is the lowest that it found, except that one with a spread carrier has to be 0.7 eV lower to count, and one with a carrier trapped elsewhere 0.5 eV. Charges that weren't tried can be lower, as the film itself can trap further carriers. A bond is any contact within 0.45 Å of the covalent radii's sum that no third atom bridges at over 80°. Formation energies have the Fermi level at the method's own valence edge, and exchange atoms with bcc Mo and trigonal Te. They leave out what the glass itself gained, where undoing the defect shows a gain. If the Mo held all the change, its formal valence would be the charge plus 4. An atom's spin or share is that in its Voronoi cell.", "charges_tried": ["+2", "+1", "0", "−1"], "site": "4 of 6", "place_angstrom": [8.9, 10.4, 8.1], "bonds_of_the_Te_that_was_there_in_r2scan": "O at 1.82, O at 1.94, O at 2.14, O at 2.17 Å", "the_host_cells_atoms_by_number_of_bonds_in_r2scan": {"O": {"1": 3, "2": 59, "3": 6}, "Te": {"3": 8, "4": 15, "5": 11}}, "structure_before_relaxing_made_from_the_r2scan_host": {"lattice_angstrom": [[12.537, -0.058, 0.458], [-0.056, 11.544, 0.26], [0.458, 0.265, 11.559]], "positions_angstrom": {"O1": [10.78, 6.25, 7.0], "O2": [3.38, 7.62, 10.24], "O3": [12.35, 3.47, 6.59], "O4": [8.45, 5.75, 5.36], "O5": [10.99, 3.39, 11.59], "O6": [0.16, 9.71, 6.45], "O7": [2.92, 10.2, 11.82], "O8": [7.01, 1.0, 10.24], "O9": [11.35, 1.76, 4.79], "O10": [3.28, 4.28, 3.96], "O11": [6.28, 2.68, 6.14], "O12": [9.64, 2.76, 2.69], "O13": [7.9, 2.53, 0.79], "O14": [8.27, 0.73, 6.98], "O15": [9.73, 3.59, 6.33], "O16": [2.31, -0.44, 7.22], "O17": [4.28, 2.74, 9.45], "O18": [11.48, 2.67, 8.94], "O19": [4.43, 6.4, 12.42], "O20": [1.34, 10.95, 2.54], "O21": [1.52, 6.46, 3.62], "O22": [1.85, 5.16, 6.07], "O23": [5.46, 1.57, 0.75], "O24": [4.84, 11.61, 3.21], "O25": [7.72, 4.66, 2.72], "O26": [6.37, 2.29, 3.36], "O27": [4.58, 11.33, 9.63], "O28": [5.67, 8.5, 7.51], "O29": [2.14, 4.3, 10.76], "O30": [10.29, 7.3, 3.62], "O31": [10.35, 7.36, 0.86], "O32": [10.05, 8.6, 7.93], "O33": [11.82, 0.86, 2.49], "O34": [3.6, 8.21, 2.86], "O35": [6.98, 10.05, 10.44], "O36": [2.9, 8.18, 7.57], "O37": [4.67, 8.63, 0.32], "O38": [9.63, 0.25, 1.19], "O39": [6.56, 9.25, 3.88], "O40": [3.01, 2.3, 0.75], "O41": [5.58, 5.67, 7.06], "O42": [5.93, 11.35, 5.8], "O43": [8.91, 8.07, 10.22], "O44": [6.93, 10.94, 1.59], "O45": [7.34, 8.33, 0.96], "O46": [5.19, 3.94, 1.49], "O47": [10.16, 10.73, 6.66], "O48": [1.02, 9.2, 9.26], "O49": [8.82, 2.9, 9.76], "O50": [11.47, 10.47, 4.43], "O51": [7.74, 7.01, 8.02], "O52": [1.34, 2.24, 2.89], "O53": [12.22, 9.39, 1.2], "O54": [3.96, 9.32, 5.34], "O55": [3.1, 5.12, 8.42], "O56": [9.08, 9.53, 2.62], "O57": [1.91, 1.06, 9.57], "O58": [4.04, 6.66, 5.15], "O59": [2.25, 2.69, 7.28], "O60": [9.95, 11.22, 9.35], "O61": [6.67, 5.86, 0.29], "O62": [8.89, 8.91, 5.25], "O63": [5.78, 4.79, 4.5], "O64": [1.53, 4.6, 1.81], "O65": [11.48, 7.15, 9.66], "O66": [12.71, 0.88, 6.87], "O67": [0.73, 7.44, 10.99], "O68": [10.93, 4.95, 2.21], "Te69": [3.86, 4.52, 10.01], "Te70": [11.04, 2.03, 6.73], "Te71": [0.45, 0.61, 3.63], "Te72": [7.11, 2.78, 10.92], "Te73": [6.55, 11.16, 3.78], "Te74": [4.1, 9.6, 7.18], "Te75": [10.44, 2.04, 10.33], "Te76": [5.58, 5.74, 1.83], "Te77": [5.58, 11.17, 11.2], "Te78": [6.41, 1.03, 6.96], "Te79": [9.97, 0.86, 2.95], "Te80": [11.49, 6.75, 2.25], "Te81": [1.1, 4.16, 7.5], "Te82": [0.91, 10.87, 0.69], "Te83": [8.3, 8.12, 3.68], "Te84": [2.99, 7.88, 0.73], "Te85": [4.61, 2.18, 2.3], "Te86": [9.21, 4.03, 1.27], "Te87": [3.28, 1.3, 8.41], "Te88": [4.22, 4.83, 5.76], "Te89": [11.85, 8.58, 10.97], "Te90": [7.32, 3.64, 4.33], "Te91": [8.41, 10.08, 0.89], "Te92": [2.71, 7.94, 4.46], "Te93": [1.26, 2.94, 0.89], "Te94": [0.41, 11.0, 7.84], "Te95": [10.24, 5.22, 5.53], "Te96": [9.75, 6.88, 8.78], "Te97": [1.85, 7.46, 9.15], "Te98": [1.41, 4.57, 3.79], "Te99": [6.65, 7.13, 6.54], "Te100": [11.05, 9.24, 5.81], "Te101": [7.05, 8.03, 10.84], "Mo102": [8.9, 10.4, 8.1]}}, "gap_in_hse06_ev": 3.91, "gap_in_r2scan_ev": 3.1, "levels": [{"charges": "+2/+1", "above_valence_edge_in_hse06_ev": 2.18, "below_conduction_edge_in_hse06_ev": 1.73, "above_valence_edge_in_r2scan_ev": 1.84}, {"charges": "+1/0", "above_valence_edge_in_hse06_ev": 2.37, "below_conduction_edge_in_hse06_ev": 1.54, "above_valence_edge_in_r2scan_ev": 1.86, "notes_on_hse06": ["Here neither charge is the lowest anywhere in the gap.", "Here a carrier lies mainly on the film's atoms beyond the defect's first neighbours at charge 0, in a trap that the film has anyway or that the defect made."]}, {"charges": "0/−1", "above_valence_edge_in_hse06_ev": 1.62, "below_conduction_edge_in_hse06_ev": 2.28, "above_valence_edge_in_r2scan_ev": 1.14, "notes_on_hse06": ["Here a carrier lies mainly on the film's atoms beyond the defect's first neighbours at charge 0 and −1, in a trap that the film has anyway or that the defect made."]}, {"charges": "+1/−1", "above_valence_edge_in_hse06_ev": 2.0, "below_conduction_edge_in_hse06_ev": 1.91, "above_valence_edge_in_r2scan_ev": 1.5, "notes_on_hse06": ["Here a carrier lies mainly on the film's atoms beyond the defect's first neighbours at charge −1, in a trap that the film has anyway or that the defect made."]}, {"charges": "+2/−1", "above_valence_edge_in_hse06_ev": 2.06, "below_conduction_edge_in_hse06_ev": 1.85, "above_valence_edge_in_r2scan_ev": 1.61, "notes_on_hse06": ["Here a carrier lies mainly on the film's atoms beyond the defect's first neighbours at charge −1, in a trap that the film has anyway or that the defect made."]}], "vertical_levels": [{"from_charge": "+1", "to_charge": "+2", "above_valence_edge_in_hse06_ev": 0.73, "below_conduction_edge_in_hse06_ev": 3.18}], "states_in_hse06": [{"charge": "+2", "unpaired_electrons": 0, "lowest_of_the_charges_tried_at_fermi_levels": "below 2.06 eV", "formation_energy_in_r2scan_ev": -5.73, "correction_included_in_hse06_ev": 0.23, "bonds_of_the_added_Mo": "O at 1.70, O at 1.70, O at 1.92, O at 1.92, O at 2.09 Å", "other_minima": [{"uncorrected_energy_over_this_in_hse06_ev": 0.22, "unpaired_electrons": 0}], "unpaired_electrons_tried_in_either_method": [0], "starts": {"HSE06": 2, "r²SCAN": 13}, "largest_force_ev_per_angstrom": 0.033, "relaxed_positions_of_atoms_that_moved_over_0.15_angstrom": {"O1": [10.46, 5.57, 7.69], "O2": [3.3, 7.24, 10.43], "O4": [8.55, 5.82, 5.56], "O5": [10.92, 3.55, 11.53], "O6": [0.41, 9.7, 6.16], "O7": [3.12, 10.11, 11.87], "O11": [6.1, 2.62, 5.95], "O14": [8.35, 1.17, 5.54], "O15": [9.8, 3.44, 6.08], "O16": [2.64, -0.59, 6.89], "O19": [4.31, 6.27, 12.89], "O20": [1.33, 10.98, 2.39], "O27": [4.63, 11.66, 9.66], "O28": [5.7, 8.18, 7.75], "O31": [10.41, 7.63, 0.91], "O32": [7.8, 10.34, 7.77], "O35": [6.7, 10.04, 10.48], "O36": [3.02, 8.22, 7.73], "O37": [4.74, 8.36, 0.58], "O41": [5.71, 5.48, 7.0], "O43": [8.79, 8.53, 9.72], "O44": [6.88, 10.88, 1.44], "O45": [7.44, 8.27, 0.85], "O47": [10.46, 10.42, 7.04], "O48": [1.25, 9.15, 9.52], "O49": [8.75, 3.04, 9.71], "O51": [7.82, 6.5, 8.26], "O53": [12.38, 9.45, 0.98], "O54": [4.17, 9.13, 5.47], "O57": [1.99, 0.88, 9.17], "O59": [2.35, 2.8, 7.21], "O60": [9.83, 11.1, 9.54], "O61": [6.42, 5.91, 0.31], "O62": [9.03, 9.04, 5.28], "O63": [5.71, 4.64, 4.43], "O65": [10.3, 8.15, 7.93], "O66": [12.89, 0.88, 6.77], "O67": [0.42, 7.15, 10.77], "O68": [10.73, 5.06, 2.28], "Te74": [4.28, 9.55, 7.28], "Te75": [10.39, 2.21, 10.32], "Te76": [5.68, 5.63, 2.01], "Te77": [5.62, 11.4, 11.27], "Te78": [6.89, 0.99, 6.6], "Te82": [1.22, 10.92, 0.53], "Te84": [3.03, 7.69, 1.09], "Te87": [3.51, 1.4, 8.33], "Te89": [12.09, 8.73, 11.07], "Te90": [7.23, 3.45, 4.42], "Te92": [2.8, 7.88, 4.63], "Te94": [0.76, 10.96, 7.58], "Te95": [10.27, 5.22, 5.82], "Te96": [9.57, 6.75, 8.96], "Te99": [6.74, 6.98, 6.72], "Te100": [11.17, 9.23, 5.73], "Te101": [6.72, 8.12, 11.0], "Mo102": [9.29, 9.9, 8.46]}}, {"charge": "+1", "unpaired_electrons": 1, "carriers": "on or beside the defect", "formation_energy_in_r2scan_ev": -3.9, "correction_included_in_hse06_ev": 0.09, "bonds_of_the_added_Mo": "O at 1.68, O at 1.86, O at 1.99, O at 2.00, O at 2.03 Å", "atoms_with_most_spin": [{"atom": "Mo102", "spin": 0.75}], "other_minima": [{"uncorrected_energy_over_this_in_hse06_ev": -0.31, "unpaired_electrons": 1, "carriers": "some trapped elsewhere in the film"}, {"uncorrected_energy_over_this_in_hse06_ev": 0.09, "unpaired_electrons": 1, "carriers": "some trapped elsewhere in the film"}, {"uncorrected_energy_over_this_in_hse06_ev": 0.26, "unpaired_electrons": 1, "carriers": "some trapped elsewhere in the film"}], "unpaired_electrons_tried_in_either_method": [1], "starts": {"HSE06": 4, "r²SCAN": 14}, "largest_force_ev_per_angstrom": 0.033, "relaxed_positions_of_atoms_that_moved_over_0.15_angstrom": {"O1": [10.33, 5.54, 7.76], "O2": [3.0, 7.1, 10.27], "O4": [8.53, 5.91, 5.59], "O5": [11.13, 3.44, 11.52], "O6": [0.5, 9.71, 5.93], "O7": [3.08, 10.19, 11.5], "O8": [7.34, 0.92, 10.6], "O9": [11.44, 1.71, 4.6], "O10": [3.14, 4.14, 3.96], "O11": [5.93, 2.46, 6.14], "O13": [7.89, 2.73, 0.76], "O14": [8.13, 1.28, 5.6], "O15": [9.82, 3.45, 6.03], "O16": [2.64, -0.56, 7.0], "O17": [4.36, 3.21, 9.47], "O18": [11.62, 2.6, 8.84], "O19": [4.4, 6.3, 13.05], "O20": [1.4, 11.51, 1.78], "O24": [4.73, 11.38, 3.33], "O25": [7.79, 4.85, 2.56], "O26": [6.47, 2.06, 3.39], "O27": [4.93, 12.09, 9.84], "O28": [5.57, 8.09, 7.81], "O29": [2.17, 4.47, 10.76], "O30": [10.43, 7.52, 3.71], "O32": [7.91, 10.62, 7.7], "O33": [11.66, 0.92, 2.26], "O34": [3.48, 8.37, 3.13], "O35": [6.63, 10.09, 10.55], "O37": [4.75, 8.43, 0.71], "O38": [9.39, 0.32, 1.16], "O39": [6.59, 9.09, 3.97], "O40": [3.16, 2.72, 0.88], "O41": [5.66, 5.39, 6.99], "O42": [5.87, 11.13, 5.94], "O43": [8.53, 8.5, 9.64], "O44": [6.76, 10.79, 1.56], "O45": [7.45, 8.28, 0.81], "O46": [5.38, 3.93, 1.61], "O47": [10.49, 10.52, 6.87], "O48": [0.98, 9.12, 9.44], "O50": [11.31, 10.49, 4.21], "O51": [7.72, 6.4, 8.27], "O53": [12.44, 9.04, 1.06], "O54": [4.13, 9.1, 5.56], "O55": [2.94, 5.28, 8.33], "O57": [2.34, 1.29, 10.17], "O58": [4.11, 6.49, 5.14], "O59": [2.06, 2.72, 7.63], "O60": [10.26, 10.81, 9.59], "O61": [6.49, 5.93, 0.3], "O62": [9.0, 9.08, 5.22], "O63": [5.63, 4.45, 4.44], "O64": [1.33, 4.7, 1.81], "O65": [10.28, 8.14, 7.99], "O66": [12.98, 0.87, 6.48], "O67": [0.2, 6.99, 10.53], "O68": [10.7, 5.03, 2.57], "Te69": [3.78, 5.05, 9.97], "Te70": [11.21, 1.96, 6.49], "Te71": [0.45, 0.67, 3.19], "Te72": [7.29, 2.8, 10.82], "Te73": [6.4, 11.03, 3.93], "Te74": [4.18, 9.54, 7.37], "Te75": [10.64, 2.12, 10.33], "Te76": [5.99, 5.65, 2.08], "Te77": [5.67, 11.45, 11.53], "Te78": [6.92, 0.67, 6.89], "Te82": [1.09, 10.87, 0.02], "Te84": [3.13, 7.68, 1.31], "Te86": [9.18, 4.17, 1.37], "Te87": [3.56, 1.63, 8.79], "Te88": [4.19, 4.63, 5.69], "Te89": [11.92, 8.6, 11.18], "Te90": [7.12, 3.1, 4.81], "Te92": [2.76, 7.8, 4.79], "Te93": [1.34, 3.08, 0.81], "Te94": [0.72, 10.94, 7.32], "Te95": [10.22, 5.26, 5.87], "Te96": [9.43, 6.77, 9.02], "Te97": [1.64, 7.36, 9.01], "Te99": [6.64, 6.94, 6.76], "Te100": [11.08, 9.27, 5.57], "Te101": [6.68, 8.18, 10.98], "Mo102": [9.44, 9.88, 8.45]}}, {"charge": "0", "unpaired_electrons": 2, "carriers": "some trapped elsewhere in the film", "formation_energy_in_r2scan_ev": -2.03, "bonds_of_the_added_Mo": "O at 1.67, O at 1.89, O at 2.04, O at 2.04, O at 2.06, O at 2.41 Å", "atoms_with_most_spin": [{"atom": "Mo102", "spin": 0.79}, {"atom": "Te95", "spin": 0.61, "from_the_added_atom_angstrom": 5.3, "bonds": "O at 1.86, O at 1.87 Å"}, {"atom": "O15", "spin": 0.13, "from_the_added_atom_angstrom": 5.0, "bonds": "Te at 1.86, Te at 2.09 Å"}, {"atom": "O4", "spin": 0.12, "from_the_added_atom_angstrom": 5.1, "bonds": "Te at 1.87, Te at 2.23 Å"}], "other_minima": [{"uncorrected_energy_over_this_in_hse06_ev": 0.05, "unpaired_electrons": 2}, {"uncorrected_energy_over_this_in_hse06_ev": 0.64, "unpaired_electrons": 2, "carriers": "on or beside the defect"}], "unpaired_electrons_tried_in_either_method": [0, 2], "starts": {"HSE06": 3, "r²SCAN": 20}, "largest_force_ev_per_angstrom": 0.015, "relaxed_positions_of_atoms_that_moved_over_0.15_angstrom": {"O1": [9.68, 8.04, 7.59], "O2": [3.23, 7.56, 10.52], "O4": [8.43, 5.34, 5.34], "O5": [10.89, 3.26, 11.55], "O6": [0.77, 9.82, 5.71], "O7": [2.99, 10.1, 11.7], "O9": [11.56, 1.7, 4.67], "O11": [6.67, 2.53, 6.24], "O12": [9.58, 2.63, 2.57], "O14": [8.45, 0.2, 6.44], "O15": [9.83, 3.24, 6.13], "O16": [2.89, -0.42, 6.61], "O17": [3.84, 2.62, 9.65], "O19": [4.18, 6.31, 12.71], "O20": [1.52, 11.22, 2.17], "O21": [1.62, 6.56, 3.75], "O23": [5.26, 1.67, 0.63], "O27": [4.57, 11.54, 9.62], "O28": [5.1, 7.82, 7.96], "O29": [1.72, 4.65, 10.72], "O30": [10.21, 7.23, 3.74], "O31": [10.26, 7.31, 1.0], "O32": [7.23, 9.25, 7.4], "O33": [11.89, 0.95, 2.29], "O34": [3.65, 8.29, 3.04], "O35": [6.85, 10.1, 10.52], "O36": [2.66, 8.71, 7.94], "O37": [4.67, 8.44, 0.55], "O38": [9.69, 0.17, 1.05], "O39": [6.66, 9.43, 3.92], "O40": [2.76, 2.94, 0.5], "O41": [5.7, 5.46, 7.08], "O42": [5.82, 11.51, 5.6], "O43": [8.81, 7.88, 10.4], "O47": [10.83, 10.44, 6.8], "O48": [0.86, 9.28, 9.64], "O49": [8.67, 3.11, 9.74], "O50": [11.62, 10.53, 4.12], "O51": [7.56, 6.58, 8.49], "O52": [1.37, 2.4, 2.7], "O54": [4.32, 9.06, 5.62], "O55": [3.01, 4.98, 8.52], "O57": [1.93, 0.67, 8.81], "O58": [4.25, 6.54, 5.11], "O59": [2.43, 2.78, 7.15], "O60": [9.31, 10.49, 9.05], "O61": [6.38, 5.97, 0.38], "O62": [9.17, 9.25, 5.21], "O63": [5.94, 4.67, 4.5], "O64": [1.19, 4.86, 1.9], "O65": [11.32, 7.45, 9.63], "O66": [13.14, 0.91, 6.67], "O67": [0.52, 7.35, 11.09], "O68": [10.79, 4.87, 2.24], "Te69": [3.55, 4.41, 10.3], "Te70": [11.36, 1.9, 6.6], "Te71": [0.61, 0.72, 3.35], "Te72": [7.01, 2.92, 10.89], "Te73": [6.59, 11.32, 3.75], "Te74": [4.28, 9.54, 7.42], "Te75": [10.23, 2.09, 10.23], "Te76": [5.4, 5.74, 1.96], "Te77": [5.59, 11.35, 11.19], "Te78": [6.71, 0.79, 6.82], "Te79": [10.07, 0.77, 2.77], "Te80": [11.37, 6.65, 2.36], "Te81": [1.34, 4.24, 7.56], "Te82": [0.97, 10.8, 0.42], "Te83": [8.33, 8.3, 3.86], "Te84": [2.93, 7.88, 0.94], "Te87": [3.5, 1.4, 8.19], "Te88": [4.49, 4.78, 5.81], "Te89": [11.73, 8.65, 11.14], "Te90": [7.49, 3.59, 4.34], "Te92": [2.93, 7.9, 4.68], "Te93": [0.95, 3.28, 0.89], "Te94": [1.03, 10.93, 7.37], "Te95": [10.21, 5.04, 5.84], "Te96": [9.55, 6.84, 9.02], "Te97": [1.72, 7.58, 9.41], "Te98": [1.51, 4.69, 3.89], "Te99": [6.64, 7.25, 7.02], "Te100": [11.54, 9.3, 5.51], "Te101": [6.81, 8.05, 10.97], "Mo102": [8.98, 9.95, 7.51]}}, {"charge": "−1", "unpaired_electrons": 1, "carriers": "some trapped elsewhere in the film", "lowest_of_the_charges_tried_at_fermi_levels": "above 2.06 eV", "formation_energy_in_r2scan_ev": -0.9, "correction_included_in_hse06_ev": 0.11, "bonds_of_the_added_Mo": "O at 1.73, O at 1.75, O at 1.98, O at 2.00, O at 2.15 Å", "atoms_with_most_spin": [{"atom": "Mo102", "spin": 0.73}], "trapped_pairs": [{"what": "a pair of electrons", "mainly_on": [{"atom": "Te78", "share": 0.59, "from_the_added_atom_angstrom": 3.8, "bonds": "O at 1.97, O at 2.01, O at 2.40 Å"}]}], "other_minima": [{"uncorrected_energy_over_this_in_hse06_ev": 0.09, "unpaired_electrons": 1}, {"uncorrected_energy_over_this_in_hse06_ev": 0.61, "unpaired_electrons": 1, "carriers": "on or beside the defect"}], "unpaired_electrons_tried_in_either_method": [1, 3], "starts": {"HSE06": 4, "r²SCAN": 18}, "largest_force_ev_per_angstrom": 0.022, "relaxed_positions_of_atoms_that_moved_over_0.15_angstrom": {"O1": [10.55, 5.69, 7.64], "O2": [3.34, 7.45, 10.4], "O4": [8.46, 5.75, 5.61], "O7": [3.05, 10.12, 11.92], "O11": [6.03, 2.75, 5.86], "O14": [7.68, -1.02, 7.47], "O15": [9.74, 3.41, 6.19], "O16": [2.51, -0.56, 7.04], "O19": [4.33, 6.31, 12.71], "O27": [4.51, 11.6, 9.75], "O28": [5.63, 8.18, 7.76], "O32": [9.67, 8.16, 7.67], "O35": [6.75, 10.12, 10.46], "O36": [2.94, 8.21, 7.74], "O37": [4.71, 8.44, 0.5], "O41": [5.68, 5.51, 6.91], "O42": [5.83, 11.42, 5.64], "O43": [8.67, 8.5, 9.91], "O44": [6.93, 10.97, 1.43], "O47": [10.31, 10.61, 6.91], "O48": [1.12, 9.21, 9.43], "O51": [7.66, 6.46, 8.33], "O53": [12.39, 9.33, 1.31], "O54": [4.12, 9.17, 5.49], "O57": [1.93, 0.99, 9.25], "O59": [2.36, 2.78, 7.16], "O60": [10.06, 10.87, 9.52], "O61": [6.51, 5.91, 0.21], "O62": [8.99, 9.18, 5.13], "O63": [5.74, 4.75, 4.33], "O65": [11.4, 7.55, 9.55], "O68": [10.79, 4.97, 2.28], "Te74": [4.24, 9.5, 7.32], "Te77": [5.6, 11.4, 11.3], "Te78": [6.85, 1.07, 6.61], "Te84": [3.0, 7.8, 0.92], "Te87": [3.46, 1.34, 8.34], "Te90": [7.22, 3.49, 4.39], "Te94": [0.64, 10.98, 7.74], "Te95": [10.21, 5.19, 5.86], "Te96": [9.63, 6.82, 9.05], "Te99": [6.81, 6.99, 6.79], "Te101": [6.81, 8.17, 10.84], "Mo102": [9.12, 9.93, 8.37]}}]}